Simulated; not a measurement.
{"formula": "Rh2NbIn", "space_group": "P4/mmm", "property": "Bader charges", "method": {"name": "r²SCAN, with Bader's analysis of the density", "program": "our DFT code", "known_error": "In our tests on over 100 crystals, our DFT code's and VASP's mean charges of an element differed by 0.01 e in the median, and by about 0.3 e at most, in perchlorates, where our DFT code's match a calculation with all the electrons."}, "notes": ["A Bader charge is not an oxidation state: in a salt it's usually smaller, and in an alloy it also counts how the atoms share the space.", "Our own script averages the atoms' charges, and gives any maximum of the density on a bond between two like atoms of a non-metal or metalloid to those atoms.", "Electrons between the atoms, as in an electride, count as an atom's unless the density has a maximum there."], "caution": "The crystal's structure or ground state is in some doubt; see the notes after the results.", "structure": {"cell": {"a": 2.955, "c": 7.371}, "sites": [["Rh", "2g", 0, 0, 0.2447], ["Nb", "1c", 0.5, 0.5, 0], ["In", "1d", 0.5, 0.5, 0.5]], "relaxed_in": "r²SCAN", "starting_structure": "a calculated one from the Alexandria database"}, "values": {"mean_charges_e": {"Rh": -0.88, "Nb": 1.19, "In": 0.56}, "mean_basin_volumes_Å3": {"Rh": 17.9, "Nb": 13.4, "In": 15.2}}, "ground_state": {"method": "r²SCAN", "program": "our DFT code", "energy_above_hull_meV_per_atom": 28, "magnetic_order": "none"}, "notes_on_the_results": {"notes": ["The remaining notes are on the crystal's structure and ground state.", "The crystal lies 28 meV per atom above another structure of this formula, one from OQMD in space group I4/mmm."]}, "run_times": {"this_property": ["Our DFT code, r²SCAN single point with Bader charges (4 atoms, 3,388 k-points): 26 s on 4 vCPUs (Intel Xeon)."]}}